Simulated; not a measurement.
{"formula": "Ag2MnP2S6", "space_group": "C2/c", "property": "refractive index and optical absorption", "method": {"name": "r²SCAN+rVV10 by independent particles, moved to HSE06's gap, without excitons, local fields, phonons or spin–orbit coupling", "program": "dft", "known_error": "We have no test on magnets, and in our tests on 54 other crystals with direct gaps over 1.2 eV, it missed the refractive index measured below the gap by 3% on average."}, "notes": ["In a magnet one shift for all transitions is crude, and those within an ion's own shell, which colour many such crystals, are missing. Local fields would lower the index and the absorption most for light polarised perpendicular to its layers. In our tests on four layered semiconductors, that index less the one within the layers was 0.2 to 0.6 too high, so a large birefringence may be half the real one, and a small one many times too small or of the wrong sign.", "The onsets share the error of HSE06's gap. In our tests on eight chalcogenides of divalent manganese, HSE06 missed the measured gap by 0.3 eV on average, and was about 1 eV too narrow in the one oxide.", "The remaining notes are on the crystal's structure and ground state.", "Without a U, the gap in r²SCAN+rVV10 of a compound with moments on an open d shell can be several times too narrow.", "r²SCAN+rVV10 can choose the wrong magnetic order, or give one to a crystal that really has none."], "values": {"refractive_index_at_long_wavelengths": 2.48, "electronic_permittivity": 6.15, "refractive_index_at_589_nm": 2.61, "refractive_index_at_589_nm_by_polarisation": {"perpendicular to the ab plane": 2.35, "along a": 2.72, "along b": 2.73}, "birefringence_at_long_wavelengths": 0.322, "birefringence_at_589_nm": 0.379, "abbe_number": 15, "onset_of_direct_absorption_at_1_per_μm_eV": 3.47, "onset_above_band_gap_eV": 0.21, "onset_of_direct_absorption_at_10_per_μm_eV": 3.93, "direct_absorption_at_589_nm_per_μm": 0, "efficiency_of_an_ideal_solar_cell_0.5_μm_thick_by_direct_absorption_percent": 1.5}, "structure": {"cell": {"a": 6.319, "b": 10.925, "c": 13.271, "beta": 98.62}, "sites": [["Ag", "8f", 0.0413, 0.082, 0.3657], ["Mn", "4e", 0, 0.4176, 0.25], ["P", "8f", 0.0301, 0.2507, 0.8355], ["S", "8f", 0.064, 0.4179, 0.62], ["S", "8f", 0.1505, 0.1127, 0.6179], ["S", "8f", 0.1506, 0.2777, 0.1231]], "relaxed_in": "r²SCAN+rVV10", "starting_structure": "a guess, made by putting other elements into another crystal's structure, and relaxing or resizing it with learned potentials"}, "ground_state": {"method": "r²SCAN+rVV10", "program": "dft", "energy_above_hull_meV_per_atom": 0, "magnetic_order": "antiferromagnetic"}, "notes_on_the_results": {"notes": ["Every transition is moved up by 1.02 eV, which makes the least direct gap 3.28 eV, as in HSE06. That is also its band gap, to within 0.02 eV.", "The transition across r²SCAN+rVV10's least direct gap is forbidden or nearly so: its Kane energy 2|p|²/m is under 0.01 eV. The first transition at that point whose mean Kane energy is 1 eV or more lies 0.78 eV higher.", "Some polarisation reaches 1 per μm at 3.41 eV, and at 3.58 eV all of them do, a spread of 0.17 eV. The first polarisation lies along b and the last nearly perpendicular to the ab plane, 90° apart.", "Up to 10 eV, the mean ε₂, smoothed, has peaks of 9.9 at 5.3 eV and 7.6 at 7.3 eV."]}, "run_times": {"this_property": ["HSE06 single point with band energies (44 atoms, 8 k-points, bands at 5 k-points, spin-polarised): 90 s on 32 vCPUs (AMD EPYC).", "r²SCAN+rVV10 single point with independent-particle optics, 2 runs (44 atoms, 48 k-points, spin-polarised): 1.7 min (1 k-point for the optics, 90 empty bands) and 62 min (192 empty bands) on 16 vCPUs (AMD EPYC).", "Together these used 18 vCPU-hours."]}}